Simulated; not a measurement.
{"series": "Core levels after adsorption of GaEt3 on α-Al₂O₃(0001)", "what_changes": "how the surface is ended", "about": "These values are gathered from the members' own records, and the series may have further members that aren't given here. A pair of members is compared in the methods that have both. The methods disagree on it if two put it in opposite orders, each by more than any stated margin, and it's otherwise too close to tell if one is within that margin. Signs are counted likewise. A percentage is null where the mean size is within the margin. Agreement between methods doesn't show that they're right.", "quantities": [{"quantity": "Ga 2p3/2 binding energy from the clean face's vacuum level, in eV", "methods_and_checks": ["Plane-wave PAW DFT in VASP 6.6.1, as the difference of total energies with and without a core hole, corrected on a surface for the hole's periodic images. Each functional takes the same structure, which r²SCAN+rVV10 in our DFT code relaxed, mostly from a learned potential's proposal. Each element's binding energies are tied to one measured line, so the functionals' agreement on their size shows little, and it's their changes between members that test them. The runs have a frozen core, and on our test molecules r²SCAN's 2p shifts of Al, Si, P and S were on average 6 to 7% larger than all-electron PySCF's, by up to 0.6 eV, and some metals' were off by as large a share or more. A small shift whose initial- and final-state parts nearly cancel can be off by a larger one. A member with unlike atoms of an element gives the sort that its note names. Unless the quantity names an element, that atom can be of another element from one member to the next, as the one that binds comes first. Outside metals each face has its own zero, its vacuum level, so a change of binding energy between faces includes that of their potentials, and spectra wouldn't show it as it stands. Members can differ in their site and coverage, and their own records have the known errors."], "members": [{"member": "bare α-Al₂O₃(0001)", "note": "2p3/2 of Ga in GaEt3, bonded to 3 C, and to O of the surface; its sort is unchecked against measurements", "r²SCAN": 1122.33, "HSE06": 1122.37, "PBEsol": 1122.16}, {"member": "hydroxylated α-Al₂O₃(0001), with 15.3 bridging OH per nm²", "note": "2p3/2 of Ga in GaEt3, bonded to 3 C, and to O of the surface; its sort is unchecked against measurements", "r²SCAN": 1120.68, "HSE06": 1120.68, "PBEsol": 1120.56}], "agreement": {"margin": 0.1, "all methods": {"on_each_member's_sign": {"agree": 2, "disagree": 0}, "on_each_pair's_order": {"agree": 1, "disagree": 0}}, "HSE06 against r²SCAN": {"on_each_member's_sign": {"agree": 2, "disagree": 0}, "on_each_pair's_order": {"agree": 1, "disagree": 0}, "mean_difference": 0.02, "mean_absolute_difference_as_percent_of_the_mean_size": 0.0, "mean_absolute_difference_in_changes_between_members_as_percent_of_their_mean_size": 2.4}, "PBEsol against r²SCAN": {"on_each_member's_sign": {"agree": 2, "disagree": 0}, "on_each_pair's_order": {"agree": 1, "disagree": 0}, "mean_difference": -0.145, "mean_absolute_difference_as_percent_of_the_mean_size": 0.0, "mean_absolute_difference_in_changes_between_members_as_percent_of_their_mean_size": 3.0}}}, {"quantity": "shift from free GaEt3's Ga bonded to 3 C, in eV", "methods_and_checks": ["Plane-wave PAW DFT in VASP 6.6.1, as the difference of total energies with and without a core hole, corrected on a surface for the hole's periodic images. Each functional takes the same structure, which r²SCAN+rVV10 in our DFT code relaxed, mostly from a learned potential's proposal. Each element's binding energies are tied to one measured line, so the functionals' agreement on their size shows little, and it's their changes between members that test them. The runs have a frozen core, and on our test molecules r²SCAN's 2p shifts of Al, Si, P and S were on average 6 to 7% larger than all-electron PySCF's, by up to 0.6 eV, and some metals' were off by as large a share or more. A small shift whose initial- and final-state parts nearly cancel can be off by a larger one. A member with unlike atoms of an element gives the sort that its note names. Unless the quantity names an element, that atom can be of another element from one member to the next, as the one that binds comes first. Outside metals each face has its own zero, its vacuum level, so a change of binding energy between faces includes that of their potentials, and spectra wouldn't show it as it stands. Members can differ in their site and coverage, and their own records have the known errors."], "members": [{"member": "bare α-Al₂O₃(0001)", "note": "2p3/2 of Ga in GaEt3, bonded to 3 C, and to O of the surface; counted from free GaEt3's Ga bonded to 3 C; its sort is unchecked against measurements", "r²SCAN": -0.43, "HSE06": -0.39, "PBEsol": -0.5}, {"member": "hydroxylated α-Al₂O₃(0001), with 15.3 bridging OH per nm²", "note": "2p3/2 of Ga in GaEt3, bonded to 3 C, and to O of the surface; counted from free GaEt3's Ga bonded to 3 C; its sort is unchecked against measurements", "r²SCAN": -2.09, "HSE06": -2.09, "PBEsol": -2.11}], "agreement": {"margin": 0.1, "all methods": {"on_each_member's_sign": {"agree": 2, "disagree": 0}, "on_each_pair's_order": {"agree": 1, "disagree": 0}}, "HSE06 against r²SCAN": {"on_each_member's_sign": {"agree": 2, "disagree": 0}, "on_each_pair's_order": {"agree": 1, "disagree": 0}, "mean_difference": 0.02, "mean_absolute_difference_as_percent_of_the_mean_size": 1.6, "mean_absolute_difference_in_changes_between_members_as_percent_of_their_mean_size": 2.4}, "PBEsol against r²SCAN": {"on_each_member's_sign": {"agree": 2, "disagree": 0}, "on_each_pair's_order": {"agree": 1, "disagree": 0}, "mean_difference": -0.045, "mean_absolute_difference_as_percent_of_the_mean_size": 3.6, "mean_absolute_difference_in_changes_between_members_as_percent_of_their_mean_size": 3.0}}}, {"quantity": "C 1s binding energy from the clean face's vacuum level, in eV", "methods_and_checks": ["Plane-wave PAW DFT in VASP 6.6.1, as the difference of total energies with and without a core hole, corrected on a surface for the hole's periodic images. Each functional takes the same structure, which r²SCAN+rVV10 in our DFT code relaxed, mostly from a learned potential's proposal. Each element's binding energies are tied to one measured line, so the functionals' agreement on their size shows little, and it's their changes between members that test them. The runs have a frozen core, and on our test molecules r²SCAN's 2p shifts of Al, Si, P and S were on average 6 to 7% larger than all-electron PySCF's, by up to 0.6 eV, and some metals' were off by as large a share or more. A small shift whose initial- and final-state parts nearly cancel can be off by a larger one. A member with unlike atoms of an element gives the sort that its note names. Unless the quantity names an element, that atom can be of another element from one member to the next, as the one that binds comes first. Outside metals each face has its own zero, its vacuum level, so a change of binding energy between faces includes that of their potentials, and spectra wouldn't show it as it stands. Members can differ in their site and coverage, and their own records have the known errors."], "members": [{"member": "bare α-Al₂O₃(0001)", "note": "1s of C in GaEt3, bonded to 2 H, C and Ga, and to Al of the surface; its sort is unchecked against measurements", "r²SCAN": 289.34, "HSE06": 289.38, "PBEsol": 289.46}, {"member": "hydroxylated α-Al₂O₃(0001), with 15.3 bridging OH per nm²", "note": "1s of C in GaEt3, bonded to 2 H, C and Ga; its sort is unchecked against measurements", "r²SCAN": 287.91, "HSE06": 287.92, "PBEsol": 288.03}], "agreement": {"margin": 0.1, "all methods": {"on_each_member's_sign": {"agree": 2, "disagree": 0}, "on_each_pair's_order": {"agree": 1, "disagree": 0}}, "HSE06 against r²SCAN": {"on_each_member's_sign": {"agree": 2, "disagree": 0}, "on_each_pair's_order": {"agree": 1, "disagree": 0}, "mean_difference": 0.025, "mean_absolute_difference_as_percent_of_the_mean_size": 0.0, "mean_absolute_difference_in_changes_between_members_as_percent_of_their_mean_size": 2.1}, "PBEsol against r²SCAN": {"on_each_member's_sign": {"agree": 2, "disagree": 0}, "on_each_pair's_order": {"agree": 1, "disagree": 0}, "mean_difference": 0.12, "mean_absolute_difference_as_percent_of_the_mean_size": 0.0, "mean_absolute_difference_in_changes_between_members_as_percent_of_their_mean_size": 0.0}}}, {"quantity": "shift from free GaEt3's C bonded to 2 H, C and Ga, in eV", "methods_and_checks": ["Plane-wave PAW DFT in VASP 6.6.1, as the difference of total energies with and without a core hole, corrected on a surface for the hole's periodic images. Each functional takes the same structure, which r²SCAN+rVV10 in our DFT code relaxed, mostly from a learned potential's proposal. Each element's binding energies are tied to one measured line, so the functionals' agreement on their size shows little, and it's their changes between members that test them. The runs have a frozen core, and on our test molecules r²SCAN's 2p shifts of Al, Si, P and S were on average 6 to 7% larger than all-electron PySCF's, by up to 0.6 eV, and some metals' were off by as large a share or more. A small shift whose initial- and final-state parts nearly cancel can be off by a larger one. A member with unlike atoms of an element gives the sort that its note names. Unless the quantity names an element, that atom can be of another element from one member to the next, as the one that binds comes first. Outside metals each face has its own zero, its vacuum level, so a change of binding energy between faces includes that of their potentials, and spectra wouldn't show it as it stands. Members can differ in their site and coverage, and their own records have the known errors."], "members": [{"member": "bare α-Al₂O₃(0001)", "note": "1s of C in GaEt3, bonded to 2 H, C and Ga, and to Al of the surface; counted from free GaEt3's C bonded to 2 H, C and Ga; its sort is unchecked against measurements", "r²SCAN": -0.14, "HSE06": -0.14, "PBEsol": -0.15}, {"member": "hydroxylated α-Al₂O₃(0001), with 15.3 bridging OH per nm²", "note": "1s of C in GaEt3, bonded to 2 H, C and Ga; counted from free GaEt3's C bonded to 2 H, C and Ga; its sort is unchecked against measurements", "r²SCAN": -1.57, "HSE06": -1.59, "PBEsol": -1.58}], "agreement": {"margin": 0.1, "all methods": {"on_each_member's_sign": {"agree": 2, "disagree": 0}, "on_each_pair's_order": {"agree": 1, "disagree": 0}}, "HSE06 against r²SCAN": {"on_each_member's_sign": {"agree": 2, "disagree": 0}, "on_each_pair's_order": {"agree": 1, "disagree": 0}, "mean_difference": -0.01, "mean_absolute_difference_as_percent_of_the_mean_size": 1.2, "mean_absolute_difference_in_changes_between_members_as_percent_of_their_mean_size": 1.4}, "PBEsol against r²SCAN": {"on_each_member's_sign": {"agree": 2, "disagree": 0}, "on_each_pair's_order": {"agree": 1, "disagree": 0}, "mean_difference": -0.01, "mean_absolute_difference_as_percent_of_the_mean_size": 1.2, "mean_absolute_difference_in_changes_between_members_as_percent_of_their_mean_size": 0.0}}}, {"quantity": "shift from free GaEt3's C bonded to 3 H and C, in eV", "methods_and_checks": ["Plane-wave PAW DFT in VASP 6.6.1, as the difference of total energies with and without a core hole, corrected on a surface for the hole's periodic images. Each functional takes the same structure, which r²SCAN+rVV10 in our DFT code relaxed, mostly from a learned potential's proposal. Each element's binding energies are tied to one measured line, so the functionals' agreement on their size shows little, and it's their changes between members that test them. The runs have a frozen core, and on our test molecules r²SCAN's 2p shifts of Al, Si, P and S were on average 6 to 7% larger than all-electron PySCF's, by up to 0.6 eV, and some metals' were off by as large a share or more. A small shift whose initial- and final-state parts nearly cancel can be off by a larger one. A member with unlike atoms of an element gives the sort that its note names. Unless the quantity names an element, that atom can be of another element from one member to the next, as the one that binds comes first. Outside metals each face has its own zero, its vacuum level, so a change of binding energy between faces includes that of their potentials, and spectra wouldn't show it as it stands. Members can differ in their site and coverage, and their own records have the known errors."], "members": [{"member": "bare α-Al₂O₃(0001)", "note": "1s of C in GaEt3, bonded to 3 H and C, and to Al of the surface; counted from free GaEt3's C bonded to 3 H and C; its sort is unchecked against measurements", "r²SCAN": 0.46, "HSE06": 0.46, "PBEsol": 0.42}, {"member": "hydroxylated α-Al₂O₃(0001), with 15.3 bridging OH per nm²", "note": "1s of C in GaEt3, bonded to 3 H and C; counted from free GaEt3's C bonded to 3 H and C; its sort is unchecked against measurements", "r²SCAN": -1.47, "HSE06": -1.48, "PBEsol": -1.48}], "agreement": {"margin": 0.1, "all methods": {"on_each_member's_sign": {"agree": 2, "disagree": 0}, "on_each_pair's_order": {"agree": 1, "disagree": 0}}, "HSE06 against r²SCAN": {"on_each_member's_sign": {"agree": 2, "disagree": 0}, "on_each_pair's_order": {"agree": 1, "disagree": 0}, "mean_difference": -0.005, "mean_absolute_difference_as_percent_of_the_mean_size": 0.5, "mean_absolute_difference_in_changes_between_members_as_percent_of_their_mean_size": 0.5}, "PBEsol against r²SCAN": {"on_each_member's_sign": {"agree": 2, "disagree": 0}, "on_each_pair's_order": {"agree": 1, "disagree": 0}, "mean_difference": -0.025, "mean_absolute_difference_as_percent_of_the_mean_size": 2.6, "mean_absolute_difference_in_changes_between_members_as_percent_of_their_mean_size": 1.6}}}, {"quantity": "shift from the substrate's own line, of a surface atom that the species has changed, in eV", "methods_and_checks": ["Plane-wave PAW DFT in VASP 6.6.1, as the difference of total energies with and without a core hole, corrected on a surface for the hole's periodic images. Each functional takes the same structure, which r²SCAN+rVV10 in our DFT code relaxed, mostly from a learned potential's proposal. Each element's binding energies are tied to one measured line, so the functionals' agreement on their size shows little, and it's their changes between members that test them. The runs have a frozen core, and on our test molecules r²SCAN's 2p shifts of Al, Si, P and S were on average 6 to 7% larger than all-electron PySCF's, by up to 0.6 eV, and some metals' were off by as large a share or more. A small shift whose initial- and final-state parts nearly cancel can be off by a larger one. A member with unlike atoms of an element gives the sort that its note names. Unless the quantity names an element, that atom can be of another element from one member to the next, as the one that binds comes first. Outside metals each face has its own zero, its vacuum level, so a change of binding energy between faces includes that of their potentials, and spectra wouldn't show it as it stands. Members can differ in their site and coverage, and their own records have the known errors."], "members": [{"member": "bare α-Al₂O₃(0001)", "note": "1s of surface O bonded to 3 Al, and to Ga of the species; its sort is unchecked against measurements", "r²SCAN": 0.64, "HSE06": 0.68, "PBEsol": 0.61}, {"member": "hydroxylated α-Al₂O₃(0001), with 15.3 bridging OH per nm²", "note": "1s of surface O bonded to H and 2 Al, and to Ga of the species; its sort is unchecked against measurements", "r²SCAN": 1.71, "HSE06": 1.74, "PBEsol": 1.59}], "agreement": {"margin": 0.1, "all methods": {"on_each_member's_sign": {"agree": 2, "disagree": 0}, "on_each_pair's_order": {"agree": 1, "disagree": 0}}, "HSE06 against r²SCAN": {"on_each_member's_sign": {"agree": 2, "disagree": 0}, "on_each_pair's_order": {"agree": 1, "disagree": 0}, "mean_difference": 0.035, "mean_absolute_difference_as_percent_of_the_mean_size": 3.0, "mean_absolute_difference_in_changes_between_members_as_percent_of_their_mean_size": 0.9}, "PBEsol against r²SCAN": {"on_each_member's_sign": {"agree": 2, "disagree": 0}, "on_each_pair's_order": {"agree": 1, "disagree": 0}, "mean_difference": -0.075, "mean_absolute_difference_as_percent_of_the_mean_size": 6.4, "mean_absolute_difference_in_changes_between_members_as_percent_of_their_mean_size": 8.4}}}]}